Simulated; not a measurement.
{"formula": "In2TeS4", "space_group": "I4/m", "property": "infrared spectrum", "method": {"name": "r²SCAN+rVV10, from the harmonic vibrations at Γ and the Born charges, with the response to a field in r²SCAN", "program": "dft", "known_error": "In our tests of r²SCAN on 200 measured infrared and Raman lines of 41 crystals, half of the frequencies were within 1.6% and nine in ten within 7%, soft ones worst, but no intensity was compared with a measurement."}, "notes": ["By symmetry, the optical modes are 2Ag + 3Bg + 2Eg, seen in Raman spectra alone; 2Au + 3Eu, seen in infrared spectra alone; and Bu, seen in neither.", "The lines are at their harmonic, transverse frequencies. Stability away from Γ wasn't calculated. Intensities are areas, averaged over directions and for a mole of the formula as it's written. A relative one has the largest as 100, and is null where symmetry forbids the line. Brackets give the direction of the field that is absorbed. Only the main shares of the kinetic energy are given. A line with no motion named may still stretch bonds.", "The values leave out spin–orbit coupling.", "The remaining notes are on the crystal's structure and ground state.", "The gap in r²SCAN+rVV10 is typically 20 to 30% too narrow, by our tests."], "values": {"infrared_active_lines": 5, "strongest_line_cm-1": 152, "its_intensity_km_per_mol": 1820, "total_intensity_km_per_mol": 3196, "highest_polar_longitudinal_frequency_cm-1": 323, "lines": [{"frequency_cm-1": 60, "symmetry": "Eg", "relative_intensity": null, "raman_active": true, "kinetic_energy": "In 88%"}, {"frequency_cm-1": 97, "symmetry": "Eu (⊥ c)", "relative_intensity": 3, "raman_active": false, "kinetic_energy": "Te 56%, In 32%"}, {"frequency_cm-1": 110, "symmetry": "Au (∥ c)", "relative_intensity": 2, "raman_active": false, "kinetic_energy": "Te 72%, In 26%"}, {"frequency_cm-1": 150, "symmetry": "Bg", "relative_intensity": null, "raman_active": true, "kinetic_energy": "In 74%, S 26%"}, {"frequency_cm-1": 152, "symmetry": "Eu (⊥ c)", "relative_intensity": 100, "raman_active": false, "kinetic_energy": "S 81%, Te 16%"}, {"frequency_cm-1": 217, "symmetry": "Bg", "relative_intensity": null, "raman_active": true, "kinetic_energy": "S 90%"}, {"frequency_cm-1": 217, "symmetry": "Ag", "relative_intensity": null, "raman_active": true, "kinetic_energy": "S 100%"}, {"frequency_cm-1": 267, "symmetry": "Bu", "relative_intensity": null, "raman_active": false, "kinetic_energy": "S 100%", "motion": "stretches In–S"}, {"frequency_cm-1": 270, "symmetry": "Eg", "relative_intensity": null, "raman_active": true, "kinetic_energy": "S 88%", "motion": "stretches In–S"}, {"frequency_cm-1": 277, "symmetry": "Au (∥ c)", "relative_intensity": 31, "raman_active": false, "kinetic_energy": "S 71%, In 27%", "motion": "stretches In–S"}, {"frequency_cm-1": 279, "symmetry": "Eu (⊥ c)", "relative_intensity": 40, "raman_active": false, "kinetic_energy": "S 81%, In 17%", "motion": "stretches In–S"}, {"frequency_cm-1": 313, "symmetry": "Ag", "relative_intensity": null, "raman_active": true, "kinetic_energy": "S 100%", "motion": "stretches In–S"}, {"frequency_cm-1": 359, "symmetry": "Bg", "relative_intensity": null, "raman_active": true, "kinetic_energy": "S 84%, In 16%", "motion": "stretches In–S"}]}, "structure": {"cell": {"a": 7.276, "c": 6.757}, "sites": [["In", "4d", 0, 0.5, 0.25], ["Te", "2a", 0, 0, 0], ["S", "8h", 0.1811, 0.3242, 0]], "relaxed_in": "r²SCAN+rVV10", "starting_structure": "a calculated one from the Alexandria database"}, "ground_state": {"method": "r²SCAN+rVV10", "program": "dft", "energy_above_hull_meV_per_atom": 48, "magnetic_order": "none"}, "notes_on_the_results": {"notes": ["The Born charges, as means over directions and each element's atoms, are 3.05 for In, 3.06 for Te and −2.29 for S."]}, "run_times": {"this_property": ["r²SCAN+rVV10 finite-difference Γ-point phonons with their ground state (7 atoms, 96 k-points): 26 s on 16 vCPUs (AMD EPYC).", "r²SCAN DFPT permittivity and Born charges with their ground state (7 atoms, 96 k-points, further k-points of its own for the field's response): 15 s on 16 vCPUs (Intel Xeon).", "Together these used 11 vCPU-minutes."]}}